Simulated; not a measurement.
{"formula": "Ti2Ta2Zn", "space_group": "Fmmm", "property": "optical response and colour of a metal", "method": {"name": "r²SCAN", "program": "dft", "known_error": "In our tests on 21 metals, its reflectance near 633 nm missed the measured one by 4 percentage points in the median, but by 19 to 28 in copper, TiN and AuAl₂, and in an earlier test by 38 in VN."}, "notes": ["The spectrum is that of independent particles, without local fields or spin–orbit coupling. The free electrons' damping isn't calculated, but taken as 0.1 eV. The transitions between bands are smeared by 0.1 eV, and their lifetimes, which would smooth peaks and dips, are left out.", "A reflectance is a flat surface's at normal incidence, and the colour is that of its mirror reflection in daylight. They and ε are means over polarisations. The film is free-standing and has that mean ε, and the sunlight is AM1.5G. The sphere is far smaller than the wavelength, and a value for a range is a mean over photon energy.", "These are the figures of the magnetic order that is given, and can change much with that order. The plasma energy and colour can be far off if the moments are false.", "The lowest plasmon is taken as the first energy at which ε₁ rises through zero with an ε₂ under 2, or under 5 if that zero is sharp. The strongest peak of energy loss can lie far higher. Over 8 eV ε₁ often grazes zero, so the plasmon can be many eV wide, and another zero could have counted. Its energy hasn't been tested against measurement.", "The remaining notes are on the crystal's structure and ground state.", "r²SCAN can give a metal moments that are too large, or that the real one lacks, and can choose the wrong order."], "values": {"unscreened_plasma_energy_of_free_electrons_eV": 4.59, "least_unscreened_plasma_energy_over_polarisations_eV": 2.88, "polarisation_of_plasmon_and_onset": "along a", "lowest_plasmon_eV": 17.75, "interband_onset_eV": null, "reflectance_percent": {"450 nm": 49, "550 nm": 49, "633 nm": 51, "650 nm": 53}, "permittivity_at_633_nm": {"ε1": -1.8, "ε2": 14}, "interband_ε2": {"0.5 eV": 103, "0.75 eV": 62, "1 eV": 47, "1.25 eV": 29, "1.5 eV": 20, "2 eV": 14, "3 eV": 14, "5 eV": 10}, "plasmonic_quality_−ε1/ε2_at_633_nm": 0.13, "colour_CIELAB": {"L*": 76, "a*": 1, "b*": 0, "C*": 1}, "sunlight_absorbed_by_an_opaque_piece_percent": 37, "daylight_through_a_10_nm_film_percent": 28, "width_of_hyperbolic_range_eV": 0.0, "absorption_of_a_small_sphere_in_water_um2_per_um3": {"400 to 700 nm": 16, "700 to 1350 nm": 5.0}, "mean_interband_ε2_from_800_to_2500_nm": 48}, "structure": {"cell": {"a": 3.508, "b": 4.305, "c": 22.461}, "sites": [["Ti", "8i", 0, 0, 0.4051], ["Ta", "8i", 0, 0, 0.1961], ["Zn", "4a", 0, 0, 0]], "relaxed_in": "r²SCAN", "starting_structure": "a calculated one from the Alexandria database"}, "ground_state": {"method": "r²SCAN", "program": "dft", "energy_above_hull_meV_per_atom": 64, "magnetic_order": "antiferromagnetic"}, "notes_on_the_results": {"notes": ["The free electrons' plasma energy is 4.59 eV (5.7 along a, 4.8 along b and 2.9 along c). The plasmon is given for light polarised along a, where the crystal conducts best. That polarisation's ε₁ first rises through zero at 1.97 eV, but with an ε₂ of 13 that is too damped to count as a plasmon. The lowest zero that is sharp, or has little loss, is the plasmon at 17.75 eV.", "For light polarised along a, the ε₂ of the transitions between bands is already over 1 at 0.3 eV, the lowest energy that is looked at, so no onset is given. A clear window, in which it stays under 1 just above the plasmon, is looked for only where the plasmon lies under 5 eV.", "At 633 nm, depending on the polarisation, it reflects 47% along a, 52% along b and 55% along c, a contrast of 8 points.", "The absorption of a small sphere of it in water has no strong, clear peak between 0.5 and 5 eV, but rises to 52 μm² per μm³ by 5 eV. The sphere's plasmon needs ε₁ near −3.5 and a small ε₂.", "From 1.97 eV to 3.82 eV, ε₁ is negative for one polarisation and positive for another, and that is the widest of several such stretches. But to count as hyperbolic it has to be larger in size than ε₂ in both, and no such range is 0.05 eV wide. Within that stretch it comes nearest at 2.13 eV, where ε is 2.6 + 13i along a, 0.23 + 18i along b and −2.7 + 14i along c."]}, "run_times": {"this_property": ["r²SCAN single point with independent-particle optics (5 atoms, 1,152 k-points, 576-point k-mesh for the optics, 79 bands, k·p interpolation between the k-points, spin-polarised): 3.4 min on 4 vCPUs (AMD EPYC)."]}}